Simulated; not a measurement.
{"formula": "Ba3CoO5", "space_group": "I4/mcm", "property": "relaxed structure and formation energy", "method": {"name": "r²SCAN+U (U = 2.3 eV on Co)", "program": "dft", "known_error": "On oxides and halides with a U in our tests, it missed measured formation enthalpies by 0.03 eV per atom and volumes by 1% on average. Its competing phases and elements may have used any of our builds. Put on one zero, their energies agreed within 0.13 meV per atom in nine of ten, but about one magnetic run in fifty ended in another state."}, "notes": ["The hull is built from a list of measured and predicted phases of these elements, in the same method. Most of those were relaxed by a learned potential and then loosely by DFT, which in a few left the potential's cell as it was.", "The energies of the metals with a U, and of O₂, F₂ and Cl₂, each have a shift that is fitted to measured formation enthalpies.", "A label such as Ba1 counts that element's sites, in the structure's order.", "The formation energy is relative to bcc Ba, Co's fitted energy and O₂'s fitted energy.", "Our list of phases has no other structure of this formula, so none was compared.", "The relaxed crystal is itself among the listed phases, one from the Materials Project.", "Its gap is called direct or indirect in the zone of the magnetic cell, which is twice as large as the crystal's primitive cell and folds its bands.", "In our tests on oxides, the gap in r²SCAN with a U missed measured ones by 0.5 eV on average, and was about as often too wide as too narrow.", "r²SCAN+U can choose the wrong magnetic order, or give one to a crystal that really has none."], "caution": "Some of these results are doubtful; see the notes after them.", "structure": {"cell": {"a": 7.282, "c": 11.655}, "sites": [["Ba", "4a", 0, 0, 0.25], ["Ba", "8h", 0.1763, 0.6763, 0], ["Co", "4b", 0, 0.5, 0.25], ["O", "4c", 0, 0, 0], ["O", "16l", 0.1382, 0.6382, 0.3434]], "relaxed_in": "r²SCAN+U (U = 2.3 eV on Co)", "before_relaxation": {"source": "a calculated one from the Materials Project", "space_group": "I4/mcm", "cell": {"a": 7.389, "c": 11.734}, "sites": [["Ba", "4a", 0, 0, 0.25], ["Ba", "8h", 0.1761, 0.6761, 0], ["Co", "4b", 0, 0.5, 0.25], ["O", "4c", 0, 0, 0], ["O", "16l", 0.1368, 0.6368, 0.3437]]}}, "values": {"formation_energy_eV_per_atom": -2.399, "energy_above_hull_meV_per_atom": 0, "band_gap_eV": 0.98, "gap_is_direct": true, "least_direct_gap_eV": 0.98, "density_g_per_cm3": 5.92, "volume_Å3_per_atom": 17.17, "magnetic_order": "antiferromagnetic", "kind_of_order_is_decided_in_this_method": true, "net_moment_μB_per_formula_unit": 0.0, "dimensions_of_bonding": 3, "is_polar": false, "nearest_neighbours_Å": {"Co–O": 1.79, "Ba–O": 2.64}, "neighbours": {"Ba1": "10 O (2 at 2.91 and 8 at 3.02 Å)", "Ba2": "8 O (2 at 2.64, 2 at 2.68 and 4 at 2.94 Å)", "Co": "4 O at 1.79 Å [CoO₄ tetrahedron, angles 105 to 112°]", "O1": "6 Ba (4 at 2.68 and 2 at 2.91 Å)", "O2": "1 Co at 1.79 Å and 5 Ba (1 at 2.64, 2 at 2.94 and 2 at 3.02 Å)"}, "shortest_distances_of_other_pairs_Å": {"Ba–Co": 3.43, "Ba–Ba": 3.63}, "lowest_mixture_of_other_formulas": [{"formula": "Ba2CoO4", "space_group": "P2_1/c", "share_of_atoms": 0.778, "formation_energy_eV_per_atom": -2.26, "structure_is_from": "the Materials Project"}, {"formula": "BaO", "space_group": "Fm-3m", "share_of_atoms": 0.222, "formation_energy_eV_per_atom": -2.833, "structure_is_from": "the Materials Project"}], "energy_above_that_mixture_meV_per_atom": -12}, "notes_on_the_results": {"notes": ["A learned potential took the relaxation's first steps, and DFT finished it. Its relaxation looked for no distortion of lower symmetry, except any that an order of spins or orbitals brings. A separate calculation of its harmonic phonons, in the same method, gave an imaginary mode. That may mean that the crystal would distort at 0 K, but in a metal or a magnet it can also be only an error of that calculation. These values are for the structure as given.", "Through its 10 O, Ba1 shares faces with 8 Ba, edges with 4 Ba and 4 Co, and corners with 10 Ba. Through its 8 O, Ba2 shares faces with 9 Ba, edges with 2 Co, and corners with 6 Ba and 2 Co. Through its 4 O, Co shares edges with 8 Ba, and corners with 4 Ba.", "Occupations of the d shells' natural orbitals, out of 1 for each spin, with U = 2.3 eV on Co: Co, majority 1.00 × 2, 0.99 × 3 and minority 0.44 × 2, 0.43, 0.33, 0.32."]}, "run_times": {"relaxation_and_ground_state": ["r²SCAN+U single point, 8 runs (18 atoms): from 12 s (75 k-points, light settings) to 37 s (128 k-points, spin-polarised) on 4 vCPUs (AMD EPYC), summing to 2.9 min.", "r²SCAN+U single point, 6 runs (36 atoms, spin-polarised): from 12 s (32 k-points, light settings) to 20 s (64 k-points) on 16 vCPUs (AMD EPYC), summing to 92 s.", "r²SCAN+U relaxation (18 atoms, 75 k-points, spin-polarised, 5 steps): 14 s on 16 vCPUs (AMD EPYC).", "r²SCAN+U single point with band energies, 2 runs (36 atoms, 64 k-points, spin-polarised): 33 s (bands at 13 k-points) and 51 s (bands at 43 k-points) on 16 vCPUs (AMD EPYC).", "Together these used 62 vCPU-minutes."]}}